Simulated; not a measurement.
{"formula": "Tl2PbCeSe4", "space_group": "P2/m", "property": "refractive index and optical absorption", "method": {"name": "r²SCAN+rVV10 by independent particles, moved to HSE06's gap, without excitons, local fields, phonons or spin–orbit coupling", "program": "dft", "known_error": "In our tests on 54 crystals with direct gaps over 1.2 eV, it missed the refractive index measured below the gap by 3% on average, while Abbe numbers were about a quarter too high, and absorption near the edge was often only half the measured."}, "notes": ["The onsets share the error of HSE06's gap. In our three tests on gaps that end in an empty f level, HSE06 without spin–orbit coupling lay 0 to 1.1 eV above the measured optical gap.", "The remaining notes are on the crystal's structure and ground state.", "r²SCAN leaves the 4f electron of trivalent Ce at the Fermi level, which can make an insulator a metal. A partly filled 4f shell has several states in r²SCAN, and a calculation can end in one that is up to 0.1 eV per atom above the lowest.", "The ground state's two gaps alone don't show whether spin–orbit coupling has inverted the bands.", "Without spin–orbit coupling, the gap in r²SCAN+rVV10 of a compound of Pb, Bi or Po can be far wider than the real one, as it is in PbTe and Bi₂Te₃."], "caution": "Some of these results are doubtful; see the notes after them.", "values": {"refractive_index_at_long_wavelengths": 3.18, "electronic_permittivity": 10.1, "refractive_index_at_589_nm": 3.42, "refractive_index_at_589_nm_by_polarisation": {"at 51° from c": 3.38, "along b": 3.39, "at 33° from a": 3.49}, "birefringence_at_long_wavelengths": 0.062, "birefringence_at_589_nm": 0.113, "abbe_number": null, "onset_of_direct_absorption_at_1_per_μm_eV": 1.09, "onset_above_band_gap_eV": 0.43, "onset_of_direct_absorption_at_10_per_μm_eV": 1.8, "direct_absorption_at_589_nm_per_μm": 8.0, "efficiency_of_an_ideal_solar_cell_0.5_μm_thick_by_direct_absorption_percent": 15.9}, "structure": {"cell": {"a": 7.462, "b": 4.296, "c": 7.894, "beta": 107.97}, "sites": [["Tl", "1a", 0, 0, 0], ["Tl", "1e", 0.5, 0.5, 0], ["Pb", "1f", 0, 0.5, 0.5], ["Ce", "1g", 0.5, 0, 0.5], ["Se", "2m", 0.2607, 0, 0.7163], ["Se", "2n", 0.2785, 0.5, 0.2886]], "relaxed_in": "r²SCAN+rVV10", "starting_structure": "a calculated one from the Alexandria database"}, "ground_state": {"method": "r²SCAN+rVV10", "program": "dft", "energy_above_hull_meV_per_atom": 14, "magnetic_order": "none"}, "notes_on_the_results": {"notes": ["Every transition is moved up by 0.65 eV, which makes the least direct gap 0.87 eV, as in HSE06. The band gap in HSE06 is 0.66 eV, and without phonons nothing is absorbed between the two.", "The transition across r²SCAN+rVV10's least direct gap, at Γ, is forbidden or nearly so: its Kane energy 2|p|²/m is under 0.01 eV. The first transition at that point whose mean Kane energy is 1 eV or more lies 1.59 eV higher.", "Some polarisation reaches 1 per μm at 1.01 eV, and at 1.14 eV all of them do, a spread of 0.13 eV. The first polarisation lies along b and the last perpendicular to the ab plane, 90° apart.", "Up to 8 eV, the mean ε₂, smoothed by 0.1 eV, has a peak of 18 at 4.5 eV.", "Light of 589 nm lies above the direct gap, so the index there is the real part of a complex one, which we haven't tested and which can change fast with the wavelength. The mean index rises by 0.0775 from 656 to 486 nm, for an Abbe number of 31.3, which doesn't count, since the crystal absorbs at or near those wavelengths.", "Sunlight (AM1.5G) offers 61.1 mA/cm² above the band gap of 0.66 eV, of which a film 500 nm thick on a mirror, with no reflection at its front, absorbs 45.7 by direct transitions. With only the radiative loss of a perfect absorber with that gap, a film's efficiency would be 15.9%. That is as uncertain as the absorption near the edge.", "The shift exceeds the gap that it corrects, so the strength of the absorption near the edge is uncertain. If p, d or f levels of Tl and Pb form a band edge, spin–orbit coupling mixes them, which can brighten a weak or forbidden transition, though not one that parity forbids, and can shrink the spread between polarisations. r²SCAN+rVV10 misplaces the f levels of Ce, so the transitions from or to them are unreliable.", "Spin–orbit coupling, which is left out, narrows the least direct gap by 0.15 eV, and may move the onsets by as much. The absorption at 589 nm could then be much stronger.", "Spin–orbit coupling may invert these bands, which would make this spectrum's edge false.", "The remaining notes are on the crystal's structure and ground state.", "Its Ce comes out tetravalent, with no moment, which is doubtful in a compound without N, O, F or Cl: in our tests Ce was trivalent in all 30 such compounds that had a gap and a measured structure, though most of their formulas ask for that. So the real crystal, if it exists, may have moments on Ce, and then a narrower gap or none, whatever the method's usual error."]}, "run_times": {"this_property": ["HSE06 single point with band energies, 2 runs (8 atoms, 72 k-points): 2.7 min (bands at 5 k-points) and 5.0 min (bands at 7 k-points) on 16 vCPUs (Intel Xeon).", "HSE06 single point (8 atoms, 72 k-points): 97 s on 16 vCPUs (Intel Xeon).", "r²SCAN+rVV10 single point with independent-particle optics (8 atoms, 140 k-points, 70-point k-mesh for the optics, 113 bands, k·p interpolation between the k-points): 1.8 min on 4 vCPUs (Intel Xeon).", "r²SCAN+rVV10 single point with independent-particle optics (8 atoms, 140 k-points, 1 k-point for the optics, 23 empty bands): 83 s on 4 vCPUs (Intel Xeon).", "Together these used 2.7 vCPU-hours."]}}